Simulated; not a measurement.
{"material": "Os(0001) on Ta₂C(01−12) (anti-CdI₂ structure)", "family": "metal films on conducting carbides and nitrides", "design": {"metal": "Os(0001)", "substrate": "Ta2C(01-12)"}, "interface": "Os(0001) on Ta₂C(01−12) (anti-CdI₂ structure)", "metal_structure": "hcp", "model": "A clean film on a clean face, at 0 K. It is strained to a common cell with at least six of its atoms to a layer, and never to a smaller one or a multiple of that, even where the two lattices match, so it usually meets the face at many different sites. The work of adhesion is the work to part them, or twice the metal's surface energy if that is less. The contact angle follows from it by the Young–Dupré equation.", "method": "r²SCAN+rVV10 with PAW at 450 eV, in the DFT code. The learned potential PET-MAD searched for the face's reconstruction and the film's placing, and DFT relaxed the lowest that it found, with the ceramic's lower half held and the film's outer layers rigid. There is no dipole correction. Each material's crystal and surface energy, and an insulator's band edges, were calculated once beforehand, and aren't among this design's timed runs.", "check_against_measurements": {"summary": "The work of adhesion was compared with published wetting, mostly read at second hand (Samsonov 1980, Xiao 1996, Nicholas 1998, Frage 2002, and others). Nearly all is of liquid drops, whose works were divided by 0.78, the median ratio of the liquids' measured tensions to the calculated surface energies. Only six pairs on these crystals were scored, too few for a verdict. Changes between Ag, Cu, Co and Ni on TiN were 0.89 J/m² off, against 1.68 for predicting none. The one change of substrate was 2.7 J/m² off, against a single doubtful angle for Co on ZrN, so the least change is supported only for a change of metal. On TiN and TiC, Ag, Cu, Co and Sn came out 0.5 to 1.2 J/m² too high. Pairs that reacted in the laboratory or were disputed were left out, though some are allowed here, such as Co on TiC. The angle was not scored, and the height is unchecked. Those six are all on the rock salt structure. Two that were found later, Cu on Mo₂C and Ag on Ti₂SnC, were missed by 0.1 and 0.2 J/m². The second was calculated to wet fully, so its value is just twice silver's surface energy. The other structures are unchecked, as are films of Sb, Bi and compounds.", "properties": {"work of adhesion": {"bar": "missed, with an error in a change of 1.30 J/m² where at most 0.45 was allowed, on 4 independent changes where 8 were needed", "least_change_taken_as_resolved": "1.5 J/m²"}}}, "caution": "Some of these results are doubtful; see the notes after them.", "work_of_adhesion_J_per_m2": 4.33, "work_to_part_J_per_m2": 4.33, "work_to_part_before_sides_relax_J_per_m2": 6.0, "work_to_part_by_PET_MAD_J_per_m2": 3.8, "given_back_as_sides_relax_J_per_m2": {"film": 1.42, "ceramic": 0.26}, "contact_angle_degrees": 79, "metal_surface_energy_J_per_m2": 3.64, "ceramic_surface_energy_mean_of_both_faces_J_per_m2": 3.46, "first_layer_above_highest_ceramic_atom_angstrom": 2.02, "first_layer_to_nearest_ceramic_atom": {"Os–Ta": {"least_angstrom": 2.44, "mean_angstrom": 2.68, "film_atoms": 14, "film_atoms_near_the_least": 10, "near_means_within_angstrom": 0.35}, "Os–C": {"least_angstrom": 2.2, "mean_angstrom": 3.17, "film_atoms": 14, "film_atoms_near_the_least": 4, "near_means_within_angstrom": 0.35}}, "in_the_top_angstrom_of_a_cell_of_the_bare_face": "2 Ta and 1 C", "area_angstrom2": 90.5, "film_principal_strains": [0.0098, -0.008], "angle_as_laid_between_film_shortest_in_plane_bond_and_face_shortest_repeat_degrees": 11.1, "k_mesh": [4, 2, 1], "crystals": ["Ta₂C is indexed in P-3m1, with a = 3.103 Å, c = 4.933 Å, as DFT relaxed it. It started from the Crystallography Open Database's entry 8101059, which PET-MAD relaxed first."], "structure_relaxed_by_PET_MAD": {"cell_angstrom": [[0.0, 7.295, 0.0], [-12.411, 0.0, 0.0], [0.0, 0.0, 27.305]], "elements": ["Ta", "Ta", "Ta", "Ta", "C", "C", "C", "C", "Ta", "Ta", "Ta", "Ta", "Ta", "Ta", "Ta", "Ta", "C", "C", "C", "C", "Ta", "Ta", "Ta", "Ta", "Ta", "Ta", "Ta", "Ta", "C", "C", "C", "C", "Ta", "Ta", "Ta", "Ta", "Ta", "Ta", "Ta", "Ta", "C", "C", "C", "C", "Ta", "Ta", "Ta", "Ta", "Ta", "Ta", "Ta", "Ta", "C", "C", "C", "C", "Ta", "Ta", "Ta", "Ta", "Os", "Os", "Os", "Os", "Os", "Os", "Os", "Os", "Os", "Os", "Os", "Os", "Os", "Os", "Os", "Os", "Os", "Os", "Os", "Os", "Os", "Os", "Os", "Os", "Os", "Os", "Os", "Os", "Os", "Os", "Os", "Os", "Os", "Os", "Os", "Os", "Os", "Os", "Os", "Os", "Os", "Os", "Os", "Os", "Os", "Os", "Os", "Os", "Os", "Os", "Os", "Os", "Os", "Os", "Os", "Os"], "positions_angstrom": [[-7.756, 5.422, 5.5], [-4.653, 5.422, 5.5], [-1.55, 5.422, 5.5], [-10.859, 5.422, 5.5], [-9.307, 3.929, 5.597], [-6.204, 3.929, 5.597], [-3.102, 3.929, 5.597], [-12.41, 3.929, 5.597], [-7.756, 2.494, 6.101], [-4.653, 2.494, 6.101], [-1.55, 2.494, 6.101], [-10.858, 2.494, 6.101], [-9.308, 0.162, 7.158], [-6.205, 0.162, 7.158], [-3.102, 0.162, 7.158], [-12.411, 0.162, 7.158], [-7.756, 5.945, 7.527], [-4.653, 5.945, 7.527], [-1.551, 5.945, 7.527], [-10.859, 5.945, 7.527], [-9.308, 4.449, 7.847], [-6.205, 4.449, 7.847], [-3.102, 4.449, 7.847], [-12.41, 4.449, 7.847], [-7.757, 2.131, 8.99], [-4.654, 2.131, 8.99], [-1.551, 2.131, 8.99], [-10.86, 2.131, 8.99], [-9.308, 0.624, 9.308], [-6.206, 0.624, 9.308], [-3.103, 0.624, 9.308], [0.0, 0.624, 9.308], [-7.752, 6.427, 9.657], [-4.668, 6.422, 9.646], [-1.55, 6.407, 9.642], [-10.853, 6.41, 9.646], [-9.326, 4.136, 10.822], [-6.196, 4.142, 10.818], [-3.086, 4.149, 10.813], [-12.412, 4.143, 10.818], [-7.762, 2.621, 11.107], [-4.643, 2.622, 11.092], [-1.546, 2.613, 11.071], [-10.868, 2.604, 11.069], [-9.316, 1.095, 11.484], [-6.197, 1.138, 11.526], [-3.094, 1.089, 11.443], [-12.427, 1.064, 11.441], [-7.735, 6.144, 12.729], [-4.618, 6.17, 12.784], [-1.548, 6.139, 12.844], [-10.85, 6.126, 12.864], [-9.359, 4.632, 13.018], [-6.166, 4.664, 12.966], [-3.058, 4.645, 12.957], [-12.417, 4.623, 12.968], [-7.81, 3.186, 13.168], [-4.598, 3.16, 13.166], [-1.515, 3.076, 13.157], [-10.915, 3.005, 13.155], [-2.251, 9.443, 15.392], [-1.246, 6.995, 15.353], [-0.232, 11.764, 15.167], [-4.86, 9.972, 15.562], [-3.95, 7.44, 15.234], [-3.053, 12.103, 15.122], [-7.418, 10.277, 15.61], [-6.394, 8.066, 14.279], [-5.858, 12.537, 15.088], [-9.873, 11.369, 15.264], [-9.252, 8.502, 14.695], [-8.32, 6.146, 15.368], [-11.972, 8.994, 15.215], [-10.994, 6.554, 15.447], [-3.271, 10.617, 17.493], [-2.434, 7.941, 17.522], [-1.538, 12.658, 17.384], [-5.952, 11.153, 17.546], [-5.097, 8.411, 17.527], [-4.22, 5.877, 17.336], [-8.624, 11.655, 17.53], [-7.758, 8.915, 17.574], [-6.839, 6.43, 17.459], [-11.279, 12.134, 17.441], [-10.373, 9.558, 17.346], [-9.506, 6.978, 17.531], [-0.627, 10.078, 17.396], [-12.177, 7.495, 17.528], [-2.124, 9.532, 19.649], [-1.237, 6.927, 19.649], [-0.351, 11.617, 19.649], [-4.783, 10.054, 19.649], [-3.897, 7.448, 19.649], [-3.01, 12.138, 19.649], [-7.443, 10.574, 19.649], [-6.556, 7.969, 19.649], [-5.67, 12.659, 19.649], [-10.102, 11.096, 19.649], [-9.216, 8.49, 19.649], [-8.329, 5.885, 19.649], [-11.875, 9.011, 19.649], [-10.989, 6.406, 19.649], [-3.306, 10.575, 21.805], [-2.419, 7.969, 21.805], [-1.533, 12.659, 21.805], [-5.965, 11.096, 21.805], [-5.079, 8.49, 21.805], [-4.192, 5.885, 21.805], [-8.625, 11.617, 21.805], [-7.738, 9.011, 21.805], [-6.852, 6.406, 21.805], [-11.284, 12.138, 21.805], [-10.398, 9.532, 21.805], [-9.511, 6.927, 21.805], [-0.646, 10.054, 21.805], [-12.171, 7.448, 21.805]]}, "structure_relaxed_by_DFT": {"cell_angstrom": [[0.0, 7.295, 0.0], [-12.411, 0.0, 0.0], [0.0, 0.0, 27.305]], "elements": ["Ta", "Ta", "Ta", "Ta", "C", "C", "C", "C", "Ta", "Ta", "Ta", "Ta", "Ta", "Ta", "Ta", "Ta", "C", "C", "C", "C", "Ta", "Ta", "Ta", "Ta", "Ta", "Ta", "Ta", "Ta", "C", "C", "C", "C", "Ta", "Ta", "Ta", "Ta", "Ta", "Ta", "Ta", "Ta", "C", "C", "C", "C", "Ta", "Ta", "Ta", "Ta", "Ta", "Ta", "Ta", "Ta", "C", "C", "C", "C", "Ta", "Ta", "Ta", "Ta", "Os", "Os", "Os", "Os", "Os", "Os", "Os", "Os", "Os", "Os", "Os", "Os", "Os", "Os", "Os", "Os", "Os", "Os", "Os", "Os", "Os", "Os", "Os", "Os", "Os", "Os", "Os", "Os", "Os", "Os", "Os", "Os", "Os", "Os", "Os", "Os", "Os", "Os", "Os", "Os", "Os", "Os", "Os", "Os", "Os", "Os", "Os", "Os", "Os", "Os", "Os", "Os", "Os", "Os", "Os", "Os"], "positions_angstrom": [[-7.756, 5.422, 5.5], [-4.653, 5.422, 5.5], [-1.55, 5.422, 5.5], [-10.859, 5.422, 5.5], [-9.307, 3.929, 5.597], [-6.204, 3.929, 5.597], [-3.102, 3.929, 5.597], [-12.41, 3.929, 5.597], [-7.756, 2.494, 6.101], [-4.653, 2.494, 6.101], [-1.55, 2.494, 6.101], [-10.858, 2.494, 6.101], [-9.308, 0.162, 7.158], [-6.205, 0.162, 7.158], [-3.102, 0.162, 7.158], [-12.411, 0.162, 7.158], [-7.756, 5.945, 7.527], [-4.653, 5.945, 7.527], [-1.551, 5.945, 7.527], [-10.859, 5.945, 7.527], [-9.308, 4.449, 7.847], [-6.205, 4.449, 7.847], [-3.102, 4.449, 7.847], [-12.41, 4.449, 7.847], [-7.757, 2.131, 8.99], [-4.654, 2.131, 8.99], [-1.551, 2.131, 8.99], [-10.86, 2.131, 8.99], [-9.308, 0.624, 9.308], [-6.206, 0.624, 9.308], [-3.103, 0.624, 9.308], [0.0, 0.624, 9.308], [-7.757, 6.433, 9.638], [-4.664, 6.43, 9.631], [-1.554, 6.414, 9.615], [-10.857, 6.418, 9.631], [-9.338, 4.144, 10.789], [-6.212, 4.152, 10.78], [-3.096, 4.151, 10.781], [-12.42, 4.148, 10.783], [-7.766, 2.62, 11.069], [-4.663, 2.624, 11.071], [-1.555, 2.633, 11.053], [-10.875, 2.622, 11.048], [-9.324, 1.108, 11.457], [-6.208, 1.13, 11.499], [-3.099, 1.094, 11.438], [-12.434, 1.074, 11.437], [-7.743, 6.165, 12.691], [-4.631, 6.161, 12.739], [-1.575, 6.141, 12.807], [-10.868, 6.153, 12.817], [-9.364, 4.649, 13.011], [-6.184, 4.67, 12.94], [-3.068, 4.639, 12.931], [-12.423, 4.63, 12.943], [-7.835, 3.197, 13.116], [-4.646, 3.194, 13.134], [-1.522, 3.106, 13.129], [-10.922, 3.033, 13.127], [-2.209, 9.375, 15.316], [-1.17, 6.938, 15.3], [-0.209, 11.701, 15.165], [-4.807, 9.932, 15.506], [-3.884, 7.402, 15.162], [-3.032, 12.055, 15.127], [-7.35, 10.201, 15.507], [-6.325, 8.107, 14.239], [-5.803, 12.524, 15.104], [-9.904, 11.271, 15.265], [-9.168, 8.342, 14.608], [-8.294, 5.981, 15.296], [-11.927, 8.94, 15.138], [-10.96, 6.476, 15.388], [-3.225, 10.544, 17.422], [-2.39, 7.887, 17.457], [-1.509, 12.614, 17.361], [-5.915, 11.091, 17.481], [-5.064, 8.375, 17.479], [-4.196, 5.856, 17.313], [-8.579, 11.57, 17.467], [-7.722, 8.894, 17.516], [-6.837, 6.386, 17.409], [-11.245, 12.098, 17.409], [-10.338, 9.495, 17.337], [-9.444, 6.932, 17.448], [-0.583, 10.018, 17.336], [-12.135, 7.432, 17.473], [-2.09, 9.485, 19.554], [-1.204, 6.879, 19.554], [-0.317, 11.569, 19.554], [-4.75, 10.006, 19.554], [-3.863, 7.4, 19.554], [-2.977, 12.09, 19.554], [-7.409, 10.527, 19.554], [-6.523, 7.922, 19.554], [-5.636, 12.611, 19.554], [-10.069, 11.048, 19.554], [-9.182, 8.443, 19.554], [-8.296, 5.837, 19.554], [-11.842, 8.964, 19.554], [-10.955, 6.358, 19.554], [-3.272, 10.527, 21.71], [-2.386, 7.922, 21.71], [-1.499, 12.611, 21.71], [-5.932, 11.048, 21.71], [-5.045, 8.443, 21.71], [-4.159, 5.837, 21.71], [-8.591, 11.569, 21.71], [-7.705, 8.964, 21.71], [-6.818, 6.358, 21.71], [-11.251, 12.09, 21.71], [-10.364, 9.485, 21.71], [-9.478, 6.88, 21.71], [-0.613, 10.006, 21.71], [-12.137, 7.4, 21.71]]}, "notes_on_the_results": {"warnings": ["The first layer has been pulled out of shape. For 1 of its 14 Os, the nearest atom of the film's other layers is 3.49 Å away, against 2.66 Å as it was laid. Parting the film just behind that layer wasn't calculated."]}, "run_times": ["search of a film's placings with PET-MAD (116 atoms): 92 s on 16 vCPUs (AMD EPYC).", "r²SCAN+rVV10 relaxation of a slab, 5 runs (56 to 116 atoms): 37 to 633 s each on 16 vCPUs (AMD EPYC)."]}